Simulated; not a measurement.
{"formula": "Ba2SrCaAu", "space_group": "P4/mmm", "property": "orbital make-up of the electronic states", "method": {"name": "r²SCAN, with Löwdin's projections of the states", "program": "our DFT code", "known_error": "In our tests on 61 crystals, our DFT code and VASP agreed within 0.05 eV on a centre and 1 point on a share nine times in ten, but another choice of orbitals often changes a share by 10 to 60% of itself, and typically moves a centre by 0.1 eV, or by 0.3 for an early metal's d and 0.7 for a metal's p."}, "notes": ["Our DFT code projects the states on free atoms' orbitals, made orthogonal by Löwdin's method, and our own script averages over energy, so counts and shares are approximate.", "A shell's centre is the mean energy of the middle 80% of its filled states, over all its element's atoms, and its marks are the means around their 10% and 90% points. Its count includes its share of the bonds, so a formally empty shell has one too.", "Energies are from the Fermi level, and states are counted down to −12 eV, or −17 for Ba 5p. A shell may have gaps between its marks, so its centre is a mean and needn't be a level. Weight in a distant band can pull a mark far out, and the centre too.", "Densities of states are of both spins, and are converged to about 5%, except beside narrow peaks and in dips. Those at the Fermi level are averaged over about 0.1 eV, so beside a steep edge they take in its tail.", "The rest of the states lies in shells that aren't named, such as most elements' outer s, or in no orbital, as between the atoms. Most metals' empty p shells aren't projected on, so their neighbours' counts and shares take in part of that weight.", "The empty d shells of Ba, Sr and Ca are projected on for the shares, and not for the counts.", "The d shells of Ba, Sr and Ca are wide enough to take in part of the neighbours' states, so their weight at the Fermi level can be too high.", "These states are calculated without spin–orbit coupling, which would split Au 5d and Ba 5p."], "structure": {"cell": {"a": 6.413, "c": 6.235}, "sites": [["Ba", "2e", 0, 0.5, 0.5], ["Sr", "1a", 0, 0, 0], ["Ca", "1c", 0.5, 0.5, 0], ["Au", "1b", 0, 0, 0.5]], "relaxed_in": "r²SCAN", "starting_structure": "a calculated one from the Alexandria database"}, "values": {"filled_shells": {"Ba 5p": {"electrons_per_atom": 6.0, "centre_eV": -14.61, "lower_mark_eV": -14.7, "upper_mark_eV": -14.5}, "Au 5d": {"electrons_per_atom": 9.8, "centre_eV": -5.17, "lower_mark_eV": -5.3, "upper_mark_eV": -5.0}}, "states_at_the_fermi_level_per_eV_per_atom": 0.76, "mean_states_per_eV_per_atom_in_ranges_from_the_fermi_level": {"−1.5 to 0 eV": 0.66, "−0.3 to 0 eV": 0.66, "0 to 0.3 eV": 1.44, "0 to 1.5 eV": 1.67}, "shares_at_the_fermi_level_percent": {"Ba 5d": 42, "Sr 4d": 15, "Ca 3d": 14, "Au 5d": 1, "the rest": 29}, "states_at_the_fermi_level_per_eV_per_atom_of_its_element": {"Ba 5d": 0.8, "Sr 4d": 0.56, "Ca 3d": 0.52, "Au 5d": 0.026}}, "ground_state": {"method": "r²SCAN", "program": "our DFT code", "energy_above_hull_meV_per_atom": 70, "magnetic_order": "none"}, "notes_on_the_results": {"notes": ["Within 1.5 eV of the Fermi level the density of states, per eV and atom and averaged over about 0.1 eV, is highest (2.32) at +0.45 eV. It stays above half of that from +0.08 to +1.48 eV. Within 1.5 eV of the Fermi level it is lowest (0.23) at the lower end of that range."]}, "run_times": {"this_property": ["Our DFT code, r²SCAN single point with density of states, 2 runs (5 atoms, 6×6×6 k-mesh, 1,100-point k-mesh for the density of states): 68 to 70 s each on 4 vCPUs (Intel Xeon).", "Of these, the runs added for the analysis of the shells (methods run: r²SCAN) used 4.5 vCPU-minutes.", "Of these, the runs added for the analysis of the Fermi level (methods run: r²SCAN) used 4.7 vCPU-minutes.", "A calculation may also rest on runs that weren't added for it."]}}